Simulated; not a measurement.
{"material": "amorphous Y₀.₉Ta₀.₁O₁.₆ on monolayer MoSe₂", "family": "amorphous insulators on monolayer channels", "design": {"channel": "MoSe2", "host": "Y", "guest": "Ta", "share": 0.1, "nitrogen": 0}, "what": "one periodic stack of amorphous Y₀.₉Ta₀.₁O₁.₆ and monolayer MoSe₂, with two interfaces", "formula": "Mo12Ta4Y40H8O74Se24", "method": "A stack is periodic, with one perfect trigonal prismatic sheet of 12 formula units between the two faces of a film of the insulator. The film was melted and quenched alone by the learned potential PET-MAD, with every mass set to 25 u, and four hydrogens on each face, which extra anions balance (two H₂O in an oxide). Restraints kept it within 21 Å, the anions apart, and each hydrogen on an anion near its face. That potential, with D3's dispersion, laid the sheet on the film and set the stack's height. Then r²SCAN+rVV10 relaxed its atoms for up to about eight steps at Γ, and r²SCAN at one other k-point lined up the sheet and the film's middle by the potentials at their atoms. The insulator's edges are medians over 6 cells of the glass alone, which PET-MAD quenched and r²SCAN relaxed. They are from PBE0 with 1/ε∞ of exact exchange, in one snapshot of PET-MAD's zero-point and 300 K vibrations. The sheet is cut from the 2H crystal, as r²SCAN+rVV10 relaxes that. Its edges are the free sheet's in HSE06, each moved as spin–orbit coupling moves r²SCAN's. The code is our DFT code, but for the crystal, the spin–orbit shifts and the glass's ε∞, which are VASP's.", "check_against_measurements": {"summary": "This method failed its check, against 20 barriers for holes by photoemission on MoS₂ and WS₂ of one or more layers. A change of insulator was 1.31 eV off (root mean square), where 0.5 was allowed and predicting no change gives 1.28. The values were 1.0 eV off, and the worst, one each of TiO₂ and ZnO, 2.5 eV. Three changes of channel on silica were 0.95 eV off, against 0.57. Six conduction edges by internal photoemission were from 0.4 eV too low to 1.4 eV too high. These figures are from before hydrogen was tethered to the anions in the melt. The channel's gap, which the barrier for electrons subtracts, is unchecked, as are the density, the permittivity and the bonds.", "properties": {}}, "caveats": ["The barriers rest on the dipoles of the film's faces, which the potential and the assumed amount of hydrogen set, and the standard errors leave that out. The potential feels no long-range field, and nothing keeps a film unpolarised. So a stack's barriers are for the film's middle, between faces whose own can differ by 2 eV. An insulator that is grown on a sheet may meet it quite differently, and its screening of the sheet's gap isn't included.", "A stack has a gap if r²SCAN gives it over 0.3 eV at its one k-point. The others are averaged in, and the mean is unsound if they are the majority.", "By our own rule, a cell is partly crystallised if its cations' strongest Bragg peak is over half a perfect crystal's. Glassy ones have 0.15 to 0.4 of it, and some lie between.", "The hybrid's gaps of these glasses can miss those of real films by about 2 eV either way. Silica's is 9.9 eV against a measured 8.9 (Afanas'ev and Stesmans, 2000).", "The quick quench leaves defects in some films, such as molecules of water, or silicon with under four anions."], "this_stack": {"electron_barrier_ev": 2.958, "hole_barrier_ev": 0.976, "r2scan_gap_at_one_k_point_ev": 1.619}, "mean_of_all_stacks": {"electron_barrier_ev": 2.909, "hole_barrier_ev": 1.024, "percent_with_a_gap": 100.0}, "partly_crystallised": false, "strongest_bragg_peak_of_the_cations": 0.244, "closest_pair_across_without_hydrogen": {"atoms": "Se–O", "angstrom": 2.89}, "hydrogens_on_no_anion": 0, "oxygens_with_two_or_more_hydrogens": 1, "quench_ps": 15.0, "structure_from_learned_potential": {"lattice_angstrom": [[11.46, 0.0, 0.0], [-5.73, 9.924, 0.0], [0.0, 0.0, 24.714]], "sites_fractional": [["Mo", 0.1451, 0.66, 0.0597], ["Se", 0.812, 0.3263, 0.991], ["Se", 0.8123, 0.3262, 0.1249], ["Mo", 0.3126, 0.9932, 0.0596], ["Se", 0.9801, 0.6602, 0.9917], ["Se", 0.9779, 0.6591, 0.1261], ["Mo", 0.1449, 0.1589, 0.0599], ["Se", 0.8139, 0.827, 0.9927], ["Se", 0.8154, 0.8302, 0.1247], ["Mo", 0.3091, 0.491, 0.0615], ["Se", 0.9813, 0.161, 0.9912], ["Se", 0.9784, 0.1605, 0.126], ["Mo", 0.478, 0.8269, 0.0598], ["Se", 0.1465, 0.4941, 0.9929], ["Se", 0.142, 0.492, 0.1272], ["Mo", 0.4777, 0.3251, 0.0598], ["Se", 0.1472, 0.9942, 0.9921], ["Se", 0.1459, 0.9926, 0.1266], ["Mo", 0.645, 0.6605, 0.0595], ["Se", 0.311, 0.3264, 0.9944], ["Se", 0.3114, 0.3243, 0.1277], ["Mo", 0.814, 0.9953, 0.0583], ["Se", 0.4729, 0.6566, 0.9954], ["Se", 0.4775, 0.6608, 0.1267], ["Mo", 0.6454, 0.1594, 0.0584], ["Se", 0.312, 0.8266, 0.9926], ["Se", 0.3119, 0.8267, 0.1269], ["Mo", 0.8133, 0.4934, 0.0583], ["Se", 0.478, 0.1599, 0.9921], ["Se", 0.48, 0.1594, 0.1263], ["Mo", 0.9813, 0.8269, 0.0589], ["Se", 0.6439, 0.4925, 0.9924], ["Se", 0.6466, 0.4927, 0.1255], ["Mo", 0.9788, 0.3262, 0.0586], ["Se", 0.6444, 0.991, 0.9916], ["Se", 0.6477, 0.9944, 0.1255], ["O", 0.6256, 0.4925, 0.8274], ["Y", 0.4143, 0.5181, 0.6109], ["O", 0.8452, 0.5341, 0.6489], ["O", 0.4514, 0.4888, 0.752], ["O", 0.0785, 0.4731, 0.3022], ["Y", 0.5501, 0.8961, 0.525], ["Y", 0.4415, 0.9649, 0.335], ["Ta", 0.4167, 0.3177, 0.375], ["O", 0.3921, 0.4622, 0.3535], ["Y", 0.9313, 0.7407, 0.6824], ["O", 0.8889, 0.6822, 0.3156], ["Y", 0.0476, 0.897, 0.8034], ["O", 0.7707, 0.4187, 0.2533], ["O", 0.4552, 0.7323, 0.465], ["O", 0.7572, 0.6427, 0.7413], ["Y", 0.902, 0.1144, 0.7558], ["O", 0.9746, 0.8328, 0.5315], ["O", 0.6057, 0.6957, 0.8979], ["Y", 0.19, 0.1378, 0.6788], ["O", 0.5806, 0.8916, 0.359], ["O", 0.2261, 0.4663, 0.8193], ["O", 0.3119, 0.118, 0.6078], ["O", 0.9357, 0.5068, 0.3867], ["Y", 0.6595, 0.8487, 0.2821], ["O", 0.4024, 0.1134, 0.3886], ["O", 0.1835, 0.731, 0.8566], ["O", 0.8787, 0.4895, 0.8536], ["O", 0.5159, 0.2079, 0.8532], ["Y", 0.4939, 0.0906, 0.63], ["O", 0.2113, 0.0812, 0.4937], ["O", 0.5208, 0.9358, 0.2561], ["O", 0.5601, 0.4911, 0.5581], ["O", 0.0299, 0.0886, 0.601], ["O", 0.9963, 0.6904, 0.7719], ["Y", 0.5468, 0.9329, 0.7588], ["Y", 0.6159, 0.6996, 0.7111], ["O", 0.6856, 0.1716, 0.3556], ["O", 0.7206, 0.934, 0.7123], ["O", 0.4384, 0.9233, 0.6836], ["Y", 0.2792, 0.578, 0.5077], ["Y", 0.9969, 0.3903, 0.4481], ["Y", 0.0598, 0.5304, 0.8022], ["O", 0.0776, 0.5841, 0.4983], ["Y", 0.0067, 0.5737, 0.5838], ["O", 0.1355, 0.2279, 0.752], ["O", 0.5786, 0.1431, 0.7614], ["O", 0.9636, 0.0329, 0.8296], ["O", 0.7731, 0.7736, 0.6363], ["O", 0.7639, 0.6803, 0.4505], ["Y", 0.7824, 0.0547, 0.3906], ["O", 0.6399, 0.2985, 0.6608], ["O", 0.3713, 0.9094, 0.5654], ["O", 0.8567, 0.7559, 0.8454], ["O", 0.9181, 0.1946, 0.6728], ["O", 0.3627, 0.9202, 0.8033], ["O", 0.2274, 0.2016, 0.359], ["O", 0.3069, 0.7546, 0.3555], ["Y", 0.4404, 0.6777, 0.3837], ["O", 0.8102, 0.5508, 0.5492], ["Ta", 0.8095, 0.5849, 0.8106], ["Y", 0.8046, 0.9871, 0.6285], ["O", 0.035, 0.9466, 0.7189], ["O", 0.0476, 0.7924, 0.408], ["O", 0.7199, 0.0469, 0.8206], ["O", 0.763, 0.916, 0.5357], ["Y", 0.1734, 0.0129, 0.4066], ["Y", 0.8678, 0.3631, 0.6928], ["O", 0.2148, 0.9184, 0.3149], ["O", 0.4696, 0.3354, 0.4469], ["Y", 0.4612, 0.549, 0.835], ["O", 0.9612, 0.2334, 0.5135], ["Y", 0.865, 0.3606, 0.321], ["Y", 0.7481, 0.7154, 0.5375], ["Y", 0.614, 0.2306, 0.4249], ["O", 0.2442, 0.3436, 0.6526], ["Y", 0.1623, 0.3678, 0.3465], ["Ta", 0.6725, 0.4389, 0.6045], ["O", 0.6505, 0.6778, 0.2303], ["O", 0.9176, 0.3034, 0.7826], ["O", 0.6399, 0.6903, 0.3378], ["O", 0.3655, 0.3443, 0.8734], ["Y", 0.9831, 0.036, 0.5105], ["Y", 0.3821, 0.2743, 0.5293], ["O", 0.5736, 0.7607, 0.7956], ["O", 0.5806, 0.3654, 0.341], ["O", 0.0886, 0.513, 0.7154], ["O", 0.4499, 0.7061, 0.5728], ["Y", 0.7303, 0.2579, 0.8253], ["Y", 0.5695, 0.3867, 0.7329], ["Y", 0.7457, 0.8772, 0.8516], ["O", 0.2116, 0.4825, 0.4222], ["Y", 0.1656, 0.2306, 0.8368], ["Y", 0.0716, 0.3073, 0.598], ["O", 0.2337, 0.0751, 0.829], ["Y", 0.906, 0.6104, 0.4606], ["Y", 0.3185, 0.7467, 0.6349], ["Y", 0.6921, 0.5543, 0.2886], ["O", 0.406, 0.6407, 0.6815], ["O", 0.6476, 0.0787, 0.4678], ["O", 0.5751, 0.4903, 0.6569], ["O", 0.9591, 0.9995, 0.4235], ["O", 0.3744, 0.181, 0.7335], ["O", 0.6565, 0.0522, 0.5942], ["O", 0.9551, 0.2597, 0.3766], ["Y", 0.8487, 0.8016, 0.3763], ["Y", 0.7632, 0.2251, 0.5389], ["Ta", 0.4037, 0.1006, 0.7987], ["O", 0.184, 0.5419, 0.5932], ["O", 0.2799, 0.3916, 0.5404], ["O", 0.9027, 0.3592, 0.6005], ["Y", 0.1866, 0.9293, 0.5618], ["O", 0.1169, 0.7694, 0.6271], ["Y", 0.2458, 0.4509, 0.7273], ["O", 0.7665, 0.4179, 0.7612], ["O", 0.5845, 0.2708, 0.5595], ["O", 0.8375, 0.9675, 0.3229], ["Y", 0.0916, 0.6877, 0.3402], ["O", 0.7963, 0.3664, 0.4708], ["H", 0.7965, 0.4178, 0.2162], ["H", 0.6549, 0.6749, 0.1916], ["H", 0.187, 0.9559, 0.2864], ["H", 0.4897, 0.9392, 0.2203], ["H", 0.2636, 0.8108, 0.8375], ["H", 0.6484, 0.6549, 0.9177], ["H", 0.205, 0.7365, 0.8946], ["H", 0.4243, 0.3059, 0.8759]]}, "structure_after_r2scan": {"lattice_angstrom": [[11.46, 0.0, 0.0], [-5.73, 9.924, 0.0], [0.0, 0.0, 24.714]], "sites_fractional": [["Mo", 0.1, 0.6848, 0.0529], ["Se", 0.7666, 0.3506, 0.9847], ["Se", 0.7674, 0.3507, 0.1195], ["Mo", 0.2678, 0.0184, 0.053], ["Se", 0.9343, 0.685, 0.9851], ["Se", 0.9335, 0.684, 0.1204], ["Mo", 0.0992, 0.1844, 0.0535], ["Se", 0.7691, 0.8541, 0.9871], ["Se", 0.7687, 0.8541, 0.1196], ["Mo", 0.2665, 0.5185, 0.0539], ["Se", 0.9343, 0.1852, 0.9851], ["Se", 0.9336, 0.1861, 0.1205], ["Mo", 0.4335, 0.8509, 0.0533], ["Se", 0.1013, 0.5189, 0.9855], ["Se", 0.0989, 0.5181, 0.1204], ["Mo", 0.4309, 0.3482, 0.0532], ["Se", 0.1012, 0.0187, 0.9856], ["Se", 0.1011, 0.0181, 0.1205], ["Mo", 0.6002, 0.6844, 0.0532], ["Se", 0.2649, 0.3516, 0.9866], ["Se", 0.2658, 0.3506, 0.1209], ["Mo", 0.7679, 0.0207, 0.053], ["Se", 0.433, 0.6839, 0.9865], ["Se", 0.4345, 0.6852, 0.121], ["Mo", 0.5994, 0.1851, 0.0525], ["Se", 0.2676, 0.8516, 0.9858], ["Se", 0.2669, 0.8511, 0.1204], ["Mo", 0.7683, 0.5173, 0.0525], ["Se", 0.4325, 0.1843, 0.9851], ["Se", 0.4334, 0.1838, 0.1206], ["Mo", 0.9355, 0.8518, 0.0532], ["Se", 0.5985, 0.5144, 0.9872], ["Se", 0.5998, 0.5144, 0.1191], ["Mo", 0.9339, 0.3515, 0.0524], ["Se", 0.5995, 0.0179, 0.9854], ["Se", 0.6002, 0.0194, 0.1198], ["O", 0.6364, 0.4861, 0.8308], ["Y", 0.4262, 0.5103, 0.6126], ["O", 0.8569, 0.5254, 0.6513], ["O", 0.4619, 0.4776, 0.7534], ["O", 0.087, 0.4682, 0.304], ["Y", 0.5626, 0.8891, 0.5275], ["Y", 0.4553, 0.962, 0.3376], ["Ta", 0.4287, 0.3107, 0.3764], ["O", 0.4039, 0.4565, 0.3554], ["Y", 0.942, 0.7322, 0.6839], ["O", 0.9018, 0.6792, 0.317], ["Y", 0.0553, 0.8892, 0.8051], ["O", 0.7879, 0.4207, 0.2552], ["O", 0.4659, 0.7269, 0.467], ["O", 0.7718, 0.6368, 0.7445], ["Y", 0.9138, 0.1057, 0.7566], ["O", 0.9866, 0.8226, 0.5329], ["O", 0.6095, 0.6852, 0.8984], ["Y", 0.2004, 0.1282, 0.6796], ["O", 0.5931, 0.887, 0.3619], ["O", 0.2347, 0.4498, 0.8208], ["O", 0.325, 0.1109, 0.609], ["O", 0.9505, 0.5043, 0.39], ["Y", 0.6716, 0.8451, 0.2858], ["O", 0.4148, 0.1107, 0.3898], ["O", 0.2254, 0.7013, 0.857], ["O", 0.8859, 0.4763, 0.857], ["O", 0.5259, 0.1977, 0.8548], ["Y", 0.5058, 0.0831, 0.6311], ["O", 0.2228, 0.0736, 0.4955], ["O", 0.5419, 0.9389, 0.2586], ["O", 0.572, 0.4831, 0.5599], ["O", 0.043, 0.0795, 0.6029], ["O", 0.0108, 0.6826, 0.7787], ["Y", 0.5564, 0.9232, 0.7593], ["Y", 0.6277, 0.6896, 0.7128], ["O", 0.6965, 0.1677, 0.36], ["O", 0.7331, 0.9248, 0.7147], ["O", 0.449, 0.9162, 0.6851], ["Y", 0.2917, 0.572, 0.5098], ["Y", 0.0097, 0.3851, 0.4506], ["Y", 0.0679, 0.5165, 0.8041], ["O", 0.0906, 0.5776, 0.5012], ["Y", 0.0191, 0.5656, 0.5869], ["O", 0.1462, 0.2179, 0.7525], ["O", 0.5893, 0.1349, 0.7625], ["O", 0.9732, 0.0248, 0.8309], ["O", 0.7856, 0.7646, 0.6381], ["O", 0.7771, 0.6745, 0.4527], ["Y", 0.7949, 0.051, 0.3938], ["O", 0.6518, 0.2902, 0.6624], ["O", 0.3832, 0.9011, 0.5673], ["O", 0.8647, 0.7463, 0.8493], ["O", 0.9305, 0.1856, 0.6739], ["O", 0.3729, 0.9105, 0.8046], ["O", 0.239, 0.1967, 0.3599], ["O", 0.3203, 0.7504, 0.3567], ["Y", 0.4517, 0.6722, 0.3858], ["O", 0.8221, 0.5426, 0.5517], ["Ta", 0.8204, 0.575, 0.814], ["Y", 0.8167, 0.9784, 0.6303], ["O", 0.0437, 0.9377, 0.7209], ["O", 0.0596, 0.7881, 0.4097], ["O", 0.7274, 0.0367, 0.8226], ["O", 0.7754, 0.908, 0.5381], ["Y", 0.185, 0.0084, 0.4085], ["Y", 0.8771, 0.353, 0.6946], ["O", 0.2296, 0.9136, 0.3167], ["O", 0.4813, 0.3297, 0.4486], ["Y", 0.4676, 0.5374, 0.8357], ["O", 0.9725, 0.2248, 0.5153], ["Y", 0.8745, 0.3565, 0.3251], ["Y", 0.7595, 0.7072, 0.5397], ["Y", 0.6236, 0.2233, 0.43], ["O", 0.2565, 0.3349, 0.654], ["Y", 0.1745, 0.3641, 0.3481], ["Ta", 0.6841, 0.4309, 0.606], ["O", 0.6611, 0.6764, 0.2323], ["O", 0.9262, 0.2923, 0.7841], ["O", 0.6529, 0.686, 0.3408], ["O", 0.3756, 0.3327, 0.8765], ["Y", 0.9949, 0.0272, 0.5127], ["Y", 0.3935, 0.2667, 0.5313], ["O", 0.5798, 0.7496, 0.7955], ["O", 0.5905, 0.3608, 0.3401], ["O", 0.0975, 0.5022, 0.7177], ["O", 0.4627, 0.6984, 0.5748], ["Y", 0.7385, 0.2457, 0.8268], ["Y", 0.5814, 0.3771, 0.7343], ["Y", 0.7519, 0.8675, 0.8504], ["O", 0.2239, 0.4787, 0.4239], ["Y", 0.177, 0.2222, 0.8369], ["Y", 0.0839, 0.2992, 0.5994], ["O", 0.2435, 0.0646, 0.83], ["Y", 0.9219, 0.6075, 0.4636], ["Y", 0.331, 0.7392, 0.6368], ["Y", 0.7033, 0.5521, 0.2911], ["O", 0.4171, 0.632, 0.6837], ["O", 0.6583, 0.0717, 0.4707], ["O", 0.5888, 0.4838, 0.659], ["O", 0.9728, 0.9941, 0.4255], ["O", 0.3855, 0.1726, 0.7353], ["O", 0.6693, 0.0448, 0.5964], ["O", 0.9671, 0.2559, 0.3788], ["Y", 0.8618, 0.7963, 0.379], ["Y", 0.7768, 0.2178, 0.5412], ["Ta", 0.4136, 0.0904, 0.8], ["O", 0.1968, 0.5338, 0.5957], ["O", 0.2914, 0.384, 0.5419], ["O", 0.9152, 0.351, 0.6029], ["Y", 0.1985, 0.9213, 0.5636], ["O", 0.1289, 0.7626, 0.6293], ["Y", 0.2564, 0.4414, 0.7283], ["O", 0.7791, 0.4114, 0.7636], ["O", 0.597, 0.2636, 0.5605], ["O", 0.8494, 0.9636, 0.326], ["Y", 0.1042, 0.6829, 0.342], ["O", 0.8092, 0.3593, 0.4731], ["H", 0.8523, 0.4618, 0.2263], ["H", 0.6538, 0.6689, 0.1936], ["H", 0.2036, 0.9573, 0.29], ["H", 0.5291, 0.9622, 0.2226], ["H", 0.2858, 0.7907, 0.8369], ["H", 0.6702, 0.6506, 0.9041], ["H", 0.2788, 0.6957, 0.886], ["H", 0.4373, 0.2973, 0.8766]]}, "definitions": "The barrier for holes is the channel's valence edge less the insulator's, and that for electrons is the insulator's conduction edge less the channel's. By our own rule, the glass's valence edge passes over one filled level for every 20 anions, which in oxides usually puts it 0.2 to 0.7 eV under the highest, and with nitrogen can put it further. Its conduction edge passes over up to as many empty levels that are spread over fewer than ten atoms.", "run_times": ["r²SCAN and HSE06 on the channel in our DFT code, 2 runs (3 to 12 atoms): 10 to 58 s each on 16 vCPUs (AMD EPYC).", "melt, quench and vibrations of the glass with PET-MAD, 6 runs (99 atoms): 1,136 to 1,350 s each on 4 vCPUs (AMD EPYC, Intel Xeon).", "r²SCAN relaxation of the glass in our DFT code, 6 runs (99 atoms): 85 to 481 s each on 16 vCPUs (AMD EPYC, Intel Xeon).", "levels of the glass in our DFT code, once with HSE06 and twice with dielectric-dependent PBE0, 6 runs (99 atoms): 173 to 335 s each on 16 vCPUs (AMD EPYC).", "melt and quench of the film with PET-MAD, 16 runs (126 atoms): 772 to 1,404 s each on 4 vCPUs (AMD EPYC, Intel Xeon).", "relaxation of the sheet on the film with PET-MAD and D3, 16 runs (162 atoms): 324 to 1,175 s each on 4 vCPUs (AMD EPYC, Intel Xeon).", "r²SCAN+rVV10 relaxation of the stack in our DFT code, 16 runs (162 atoms): 83 to 150 s each on 16 vCPUs (AMD EPYC)."]}